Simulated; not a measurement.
{"formula": "CuInCr4S8", "space_group": "F-43m", "property": "core-level shift in X-ray photoemission", "of": {"line": "In 3d", "reference": "indium, in space group 139"}, "method": {"name": "r²SCAN without spin–orbit coupling, with a core electron taken out of one atom in a supercell of 56 atoms, and the valence electrons relaxed (ΔSCF). Our own script subtracts the reference crystal's result", "program": "VASP 6.6.1, with our DFT code and pydefect 0.10.1 for a charged supercell's images", "known_error": "Our only tests on magnets were ten lines of Fe, Co, Ni, NiO, Co₃Sn₂S₂, CuBi₂O₄ and VN (to which r²SCAN gives moments), of which divalent Cu's lay 1.5 eV below the measured one, and the others from 0.7 below to 0.4 above, while in ionic oxides without moments most lines were about 1 eV too high."}, "notes": ["The hole leaves the supercell charged. The screening part includes a correction of +0.19 eV for its periodic images, with the electrons' permittivity of 10.5 to 10.8 that our DFT code gives in PBEsol+U.", "Counted from the valence band's top, as the known error's measurements of such crystals are too, a shift tells as much of that top as of the atom's charge. Counted from the Fermi level, as most spectra are, the line would lie higher by up to that top's real distance from the conduction band. The top is r²SCAN's, whose error differs between kinds of state, so a small shift between two crystals with unlike tops may be the functional's.", "A positive shift is a higher binding energy than the reference's. The initial-state part is from the level's depth in the ground state, and the screening part is positive where the hole is screened less well than in the reference. Satellites, vibrations and surfaces are left out.", "The level's depth is from the crystal's own cell, and the screening part from two runs of the supercell with the same settings, with the hole and without. There the hole's atom is a species of its own, and the others may have softer PAW files.", "The reference was calculated at its measured structure.", "The remaining notes are on the crystal's structure and ground state.", "r²SCAN can choose the wrong magnetic order, or give one to a crystal that really has none."], "caution": "The crystal's structure or ground state is in some doubt; see the notes after the results.", "structure": {"cell": {"a": 10.073}, "sites": [["Cu", "4a", 0, 0, 0], ["In", "4c", 0.25, 0.25, 0.25], ["Cr", "16e", 0.6304, 0.6304, 0.6304], ["S", "16e", 0.3897, 0.3897, 0.3897], ["S", "16e", 0.8676, 0.8676, 0.8676]], "relaxed_in": "r²SCAN", "starting_structure": "a calculated one from the Materials Cloud three-dimensional crystals database, as copied in the data set Massive Atomic Diversity"}, "values": {"binding_energy_from_the_valence_band_top_eV": 444.42, "binding_energy_shift_eV": 0.52, "initial_state_part_eV": -0.17, "screening_part_eV": 0.7, "counted_from": "the valence band's top", "reference_counted_from": "the Fermi level"}, "ground_state": {"method": "r²SCAN", "program": "our DFT code", "energy_above_hull_meV_per_atom": 0, "magnetic_order": "antiferromagnetic"}, "notes_on_the_results": {"notes": ["The spins were started in the crystal's antiferromagnetic order. The reference, indium, is calculated with no moments allowed, so any shift includes what the moments themselves do.", "The remaining notes are on the crystal's structure and ground state.", "In its magnetic order, a distortion strains the crystal by up to 0.3% and shifts atoms by up to 0.01 Å, which is averaged out in the structure that is given.", "Without a U, the gap in r²SCAN of a compound with moments on an open d shell can be several times too narrow."]}, "run_times": {"this_property": ["Our DFT code, PBEsol+U DFPT permittivity and Born charges with their ground state (28 atoms, 64 k-points, further k-points of its own for the field's response, spin-polarised): 78 s on 16 vCPUs (AMD EPYC).", "pydefect, image-charge correction: 2 s on 4 vCPUs (Intel Xeon).", "Its runs, timed or not, include those on its reference."]}}